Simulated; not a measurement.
{"formula": "Sc2AsTe", "space_group": "P6_3/mmc", "property": "optical response and colour of a metal", "method": {"name": "r²SCAN", "program": "dft", "known_error": "In our tests on 21 metals, its reflectance near 633 nm missed the measured one by 4 percentage points in the median, but by 19 to 28 in copper, TiN and AuAl₂, and in an earlier test by 38 in VN."}, "notes": ["The spectrum is that of independent particles, without local fields or spin–orbit coupling. The free electrons' damping isn't calculated, but taken as 0.1 eV. The transitions between bands are smeared by 0.1 eV, and their lifetimes, which would smooth peaks and dips, are left out.", "A reflectance is a flat surface's at normal incidence, and the colour is that of its mirror reflection in daylight. They and ε are means over polarisations. The film is free-standing and has that mean ε, and the sunlight is AM1.5G. The sphere is far smaller than the wavelength, and a value for a range is a mean over photon energy. The dip is the lowest clear local minimum from 390 to 750 nm, and its place is only rough.", "The lowest plasmon is taken as the first energy at which ε₁ rises through zero with an ε₂ under 2, or under 5 if that zero is sharp. The strongest peak of energy loss can lie far higher. Over 8 eV ε₁ often grazes zero, so the plasmon can be many eV wide, and another zero could have counted. Its energy hasn't been tested against measurement."], "caution": "The crystal's structure or ground state is in some doubt; see the notes after the results.", "values": {"unscreened_plasma_energy_of_free_electrons_eV": 3.27, "least_unscreened_plasma_energy_over_polarisations_eV": 1.16, "polarisation_of_plasmon_and_onset": "across c", "lowest_plasmon_eV": 16.99, "interband_onset_eV": null, "reflectance_percent": {"450 nm": 35, "550 nm": 34, "633 nm": 36, "650 nm": 37}, "permittivity_at_633_nm": {"ε1": 5.2, "ε2": 10}, "dip_in_reflectance": {"wavelength_nm": 480, "reflectance_percent": 32}, "interband_ε2": {"0.5 eV": 0.13, "0.75 eV": 3.4, "1 eV": 7.0, "1.25 eV": 9.2, "1.5 eV": 15, "2 eV": 9.8, "3 eV": 9.7, "5 eV": 8.1}, "colour_CIELAB": {"L*": 65, "a*": 3, "b*": 0, "C*": 3}, "sunlight_absorbed_by_an_opaque_piece_percent": 60, "daylight_through_a_10_nm_film_percent": 43, "width_of_hyperbolic_range_eV": 0.47, "absorption_of_a_small_sphere_in_water_um2_per_um3": {"400 to 700 nm": 13, "700 to 1350 nm": 7.5}, "mean_interband_ε2_from_800_to_2500_nm": 7.0}, "structure": {"cell": {"a": 3.976, "c": 13.342}, "sites": [["Sc", "4f", "1/3", "2/3", 0.6075], ["As", "2a", 0, 0, 0], ["Te", "2c", "1/3", "2/3", 0.25]], "relaxed_in": "r²SCAN", "starting_structure": "a guess, made by putting other elements into another crystal's structure, and relaxing or resizing it with learned potentials"}, "ground_state": {"method": "r²SCAN", "program": "dft", "energy_above_hull_meV_per_atom": 0, "magnetic_order": "none"}, "notes_on_the_results": {"notes": ["The free electrons' plasma energy is 3.27 eV (3.9 across c and 1.2 along c). The plasmon is given for light polarised across c, where the crystal conducts best. That polarisation's ε₁ first rises through zero at 1.02 eV, but with an ε₂ of 7.8 that is too damped to count as a plasmon. The lowest zero that is sharp, or has little loss, is the plasmon at 16.99 eV.", "Up to 8 eV, the mean ε₂ of the transitions between bands has local peaks of 15 at 1.6 eV, 11 at 2.9 eV and 11 at 4.0 eV. For light polarised across c, the ε₂ of the transitions between bands is already over 1 at 0.3 eV, the lowest energy that is looked at, so no onset is given. But it falls under 1 higher up. Counting only energies below 5 eV, it stays there longest from 0.31 eV, and that stretch ends at 0.64 eV. A clear window, in which it stays under 1 just above the plasmon, is looked for only where the plasmon lies under 5 eV.", "At 633 nm, depending on the polarisation, it reflects 33% across c and 43% along c, a contrast of 10 points.", "Between 0.5 and 5 eV, a small sphere of it in water absorbs with its most prominent peak at 0.90 eV, where its cross-section for each volume is 8.3 μm² per μm³ and ε is −2.7 + 8.0i for the polarisation that absorbs most. By 5 eV that cross-section has risen further, to 54. The sphere's plasmon needs ε₁ near −3.5 and a small ε₂.", "From 0.31 eV to 0.78 eV the crystal is hyperbolic: ε₁ is negative for one polarisation and positive for another, and in both larger in size than ε₂. The loss matters least at 0.52 eV, where ε is −40 + 11i across c and 17 + 1.2i along c. Its lower end is set by the positive ε₁, and just beyond it ε is 5.1 + 5.6i along c. Its upper end is set by the negative ε₁, and just beyond it ε is −7.0 + 7.1i across c.", "The remaining notes are on the crystal's structure and ground state.", "Learned potentials relaxed some other structures of this formula and put them higher, and DFT didn't calculate them, so one may still be lower."]}, "run_times": {"this_property": ["r²SCAN single point with independent-particle optics (8 atoms, 484 k-points, 72 empty bands): 21 min on 4 vCPUs (AMD EPYC)."]}}